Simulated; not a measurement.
{"formula": "Sc3ZrCu4", "space_group": "P4/mmm", "property": "electric field gradients and quadrupole couplings", "method": {"name": "r²SCAN", "program": "dft", "known_error": "In our tests on 74 crystals, none a known magnet or with a U, 83 quadrupole couplings lay typically 10% from the measured ones, but small ones can be far off, and in four salts with nearly degenerate d orbitals Fe's Mössbauer splittings were mostly 1.6 to 3 times too large."}, "notes": ["The gradients are for atoms at rest. Vzz is the tensor's principal value of largest size. A coupling is the size of eQVzz/h, for the isotope's tabulated quadrupole moment Q (Stone, IAEA, INDC(NDS)-0833, 2021). A site's number counts its element's sites in the structure's order.", "The gradients are those of the magnetic state, whose order, uneven filling of the orbitals or slight distortion can give a site a gradient or an asymmetry that the structure's symmetry forbids. Where it makes a site's atoms differ, the largest is given. An NQR line leaves out the hyperfine field of that order, which would split it.", "The remaining notes are on the crystal's structure and ground state.", "r²SCAN can give a metal moments that are too large, or that the real one lacks, and can choose the wrong order."], "caution": "Some of these results are doubtful; see the notes after them.", "values": {"sites": {"Sc1": {"Vzz_1e21_V_per_m2": 0.25, "asymmetry": 0.0, "isotope": "45Sc", "quadrupole_coupling_size_MHz": 1.34, "highest_NQR_line_MHz": 0.288}, "Sc2": {"Vzz_1e21_V_per_m2": -0.53, "asymmetry": 0.0, "isotope": "45Sc", "quadrupole_coupling_size_MHz": 2.82, "highest_NQR_line_MHz": 0.604}, "Zr": {"Vzz_1e21_V_per_m2": 1.67, "asymmetry": 0.0, "isotope": "91Zr", "quadrupole_coupling_size_MHz": 7.11, "highest_NQR_line_MHz": 2.13}, "Cu1": {"Vzz_1e21_V_per_m2": 0.1, "asymmetry": 0.0, "Vzz_axis": "along c", "isotope": "63Cu", "quadrupole_coupling_size_MHz": 0.522, "highest_NQR_line_MHz": 0.261}, "Cu2": {"Vzz_1e21_V_per_m2": 0.32, "asymmetry": 0.0, "Vzz_axis": "along c", "isotope": "63Cu", "quadrupole_coupling_size_MHz": 1.73, "highest_NQR_line_MHz": 0.864}}}, "structure": {"cell": {"a": 3.235, "c": 13.03}, "sites": [["Sc", "1a", 0, 0, 0], ["Sc", "2g", 0, 0, 0.2481], ["Zr", "1b", 0, 0, 0.5], ["Cu", "2h", 0.5, 0.5, 0.1237], ["Cu", "2h", 0.5, 0.5, 0.3717]], "relaxed_in": "r²SCAN", "starting_structure": "a calculated one from the Alexandria database"}, "ground_state": {"method": "r²SCAN", "program": "dft", "energy_above_hull_meV_per_atom": 17, "magnetic_order": "ferromagnetic", "kind_of_order_is_decided_in_this_method": false}, "notes_on_the_results": {"notes": ["At Cu1, a coarser mesh of k-points changes the gradient by 11%.", "By Löwdin's projections, Cu1's d orbitals hold 9.68 electrons, and dxy + dx²−y² − (dxz + dyz)/2 − dz² is 0.00, with z along the axis of Vzz; Cu2's d orbitals hold 9.67 electrons, and dxy + dx²−y² − (dxz + dyz)/2 − dz² is 0.00, with z along the axis of Vzz. These counts move charge from anions to cations, so they compare only between sites with like neighbours, and to about 0.03 electron. A positive imbalance makes Vzz more positive, but uneven p orbitals, which aren't counted, often outweigh it.", "At Sc1, Sc2 and Zr, a coarser mesh of k-points may change the gradient by up to a quarter, or by 0.04 × 10²¹ V/m² where it is small.", "The remaining notes are on the crystal's structure and ground state.", "The magnetic order is undecided, since the lowest states are too close to rank with confidence."]}, "run_times": {"this_property": ["r²SCAN single point with electric field gradients, 2 runs (8 atoms, spin-polarised): 43 s (1,350 k-points) and 68 s (2,888 k-points) on 16 vCPUs (AMD EPYC).", "r²SCAN single point (8 atoms, 676 k-points, spin-polarised): 81 s on 4 vCPUs (AMD EPYC).", "Together these used 35 vCPU-minutes."]}}